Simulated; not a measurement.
{"formula": "GdRhSi", "space_group": "Pnma", "property": "plasma frequency and Fermi velocity", "method": {"name": "r²SCAN", "program": "The DFT code and BoltzTraP2 26.3.1", "known_error": "In our tests on 28 metals, its plasma frequencies missed the measured ones by 13% in the median and were mostly too high, most of all in the magnets Fe and FeSn, at 1.7 and 2.6 times the measured."}, "notes": ["BoltzTraP2 interpolated the bands from 976 irreducible k-points. The sums over the Fermi surface are at 300 K, without spin–orbit coupling. The plasma frequency is Drude's, unscreened. All electrons are taken to have one mean free path λ, which isn't calculated. Correlations that make electrons heavier are left out.", "These are the figures of the magnetic order that is given, and can change much with that order.", "The remaining notes are on the crystal's structure and ground state.", "r²SCAN can choose the wrong magnetic order in a metal."], "caution": "The crystal's structure or ground state is in some doubt; see the notes after the results.", "structure": {"cell": {"a": 7.032, "b": 4.288, "c": 7.253}, "sites": [["Gd", "4c", 0.0066, 0.25, 0.1841], ["Rh", "4c", 0.3519, 0.25, 0.9293], ["Si", "4c", 0.1988, 0.25, 0.6048]], "relaxed_in": "r²SCAN", "starting_structure": "a calculated one from the Open Quantum Materials Database"}, "values": {"plasma_frequency_eV": 2.3, "rms_fermi_velocity_1e5_m_per_s": 2.95, "resistivity_times_mean_free_path_1e-16_ohm_m2": 29.6, "lowest_plasma_frequency_eV": 1.74, "highest_plasma_frequency_eV": 2.82, "resistivity_times_mean_free_path_along_best_axis_1e-16_ohm_m2": 19.3, "resistivity_times_mean_free_path_along_worst_axis_1e-16_ohm_m2": 49.1}, "ground_state": {"method": "r²SCAN", "program": "dft", "energy_above_hull_meV_per_atom": 16, "magnetic_order": "antiferromagnetic", "kind_of_order_is_decided_in_this_method": false}, "notes_on_the_results": {"notes": ["The plasma frequency is 2.82 eV along b, 2.20 along c and 1.74 along a, with a root mean square of 2.30. On their own k-mesh, these sums have 0.42 states per eV and atom at the Fermi level.", "The resistivity times λ is 19.3 × 10⁻¹⁶ Ω m² along b, 34.4 along c and 49.1 along a, with a harmonic mean of 29.6.", "The remaining notes are on the crystal's structure and ground state.", "Another structure of this formula, one built by analogy with a form of GdCoSi, in space group P4/nmm, lies 7 meV per atom below the crystal.", "The magnetic order is undecided, since the lowest states are too close to rank with confidence."]}, "run_times": {"this_property": ["r²SCAN single point with band energies, 15 runs (24 atoms, 216 k-points, spin-polarised): from 1.7 min (bands at 56 k-points) to 2.8 min (bands at 160 k-points) on 16 vCPUs (AMD EPYC), summing to 35 min.", "BoltzTraP2, band interpolation and Boltzmann transport, 4 runs (24 atoms, 24 bands): from 5 s (56 irreducible k-points) to 9 s (976 irreducible k-points) on 4 vCPUs (AMD EPYC), summing to 25 s.", "Together these used 9.3 vCPU-hours."]}}